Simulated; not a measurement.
{"subject": "A step of wet etching: the Si–H bond of Si(SiH₃)₃–H, attacked in water by H₂O₂ with HCl, as an oxidant, with 3 further water molecules", "context": "The cluster is a free molecule that stands for one site of silicon, with no lattice to hold it. The etchant is met in the SC-2 clean. Clusters and etchants are crossed systematically, so this needn't be a workable etch, and one step's rate isn't a film's etch rate.", "cluster_smiles": "[SiH3][Si:1]([SiH3])([SiH3])[H:2]", "etchant_smiles": "[OH:3][OH:4].Cl", "numbered_atoms": "1 is the centre, 2 leaves it, and 3 or an atom like it attacks, and parts from 4. Protons on N, O, S and halogens are free to move, so the names are of the starting forms.", "total_charge": 0, "method": {"search": "A learned potential (OrbMol-v2), with a correction for the solvent that we fitted to DFT, searched at random for the complexes, intermediates and saddles, with protons passing directly or by way of the other molecules. It kept only paths on which the named etchant breaks the named bond, though a water may bind the centre too, and which leave the cluster's other bonds whole. So an attack by another of the molecules, on another bond or on a capping group may be faster. Most of that search ran on a quicker network that we taught to copy the potential, which then refined the lowest. A further search sought only a 1,2-shift, in which the oxidant's O binds one end of the bond, and the other end moves on to it as the oxidant splits. All structures are closed shells, so no path by way of radicals, or of the solid's own electrons and holes, was searched.", "structures_and_vibrations": "B3LYP-D4 in PySCF, in a C-PCM continuum of water with SMD's radii (but at least 2 Å for metals), then converged the lowest candidates, followed each saddle downhill to both its ends by relaxations in short steps, and gave the vibrations, by differences of its forces. Its basis is def2-SVP on H to F, and def2-TZVP on heavier atoms without the main groups' f functions, with diffuse functions on N, chalcogens and halogens. Every structure, vibration and energy here is from DFT or beyond. ", "energies": "Final energies are single points by PySCF, in the def2-TZVPD basis with density fitting, in SMD's continuum of water at 25 °C, with SMD18's radii for Br and I and at least 2 Å for each metal. Elements past Kr have def2's scalar-relativistic core potentials, and there is no other relativity, no spin–orbit coupling and no counterpoise correction. The second continuum is C-PCM, with 1.2 times the van der Waals radii (1.32 Å for H, and at least 2.4 Å for metals) and no surface tensions. The values in a vacuum are on the same structures. There most ions with two or more negative charges don't bind their last electrons, which only the basis holds in. CCSD(T) is a composite estimate of its basis limit in a vacuum, with ωB97M-V's solvation energy added: Hartree–Fock in quadruple zeta, MP2's correlation extrapolated from triple and quadruple zeta (both by PySCF), and Psi4's DLPNO-CCSD(T) less its local MP2 in triple zeta, with its normal cut-offs, but for a tight one on pairs and looser ones on triples. The bases are jun-cc-pV(n+d)Z for H, B to F and Al to Cl, cc-pwCVnZ for the d block, and aug-cc-pwCVnZ less its highest diffuse shell for the heavier p block, with core potentials from Cu on. The d block's outer cores and the heavier p block's d shells are correlated, and other cores are frozen. On 14 small reactions of ours, the local approximation was 0.014 eV (0.6% of their mean size) from canonical CCSD(T) on average, and at most 0.04 eV (3%), and bound every complex a little too weakly.", "charges_and_bond_orders": "Charges, Wiberg's bond orders (both in intrinsic atomic orbitals) and frontier levels are ωB97M-V's in SMD. Atoms are numbered by their lines in that point's own structure, and angles are in degrees.", "free_energies": "A free energy adds to each method's energy the zero-point and thermal terms of a rigid rotor and harmonic oscillator, with Grimme's free-rotor entropy for soft modes, at 1 mol/L. Each state is the lowest arrangement that was found for it, with no symmetry number or entropy of conformers, so values are for one bond. Changes of conformer and of hydrogen bonds, the moves of protons away from an intermediate's centre or within the reactants' and products' complexes, and a metal's uptake of water are all taken to be fast.", "barriers_and_rates": "The barrier is the largest rise in free energy along the path, from the separate reactants, their complex, or any intermediate that is reached before that rise's top. B3LYP-D4, with estimated thermal terms, judges which minima off the path are so reached. But where such a minimum seemed deep enough to raise the barrier, and its way in lay within about 30 kJ/mol of that top, ωB97M-V at 25 °C settles it for all methods. Every method's barrier is along the path that is lowest by ωB97M-V, which needn't be its own lowest. Rates are Eyring's, with no tunnelling or recrossing. The continuum is that of pure water at 25 °C at every temperature, which is a rough stand-in for a hot or concentrated bath, and its own entropy is counted in the energy. Bringing molecules together costs a gas's entropy here, so a barrier from the separate reactants probably grows too fast with temperature, by roughly 15 kJ/mol in 100 K, and these rates give no reliable activation energy."}, "known_errors": "These calculations missed their check against measurements, in every method. On 31 measured rates of molecules in water, ωB97M-V's barriers are 13 kJ/mol (17%) off on average, which is over a hundredfold in rate. It orders 49 of 53 clearly different pairs of molecules' rates rightly, but its differences are about as far off as the measured ones are large. Against 19 etch rates of Si, Ge and their compounds, each taken as one site's barrier, it's 27 kJ/mol (30%) off, and orders only 16 of 21 clear pairs rightly, so it doesn't predict selectivities. Its 22 activation energies are 30 kJ/mol (51%) too low on average. No molecule tested an oxidation, fluoride's attack on Si, or any bond of Si or Ge but Si–O, and nothing tested HfO₂, ZrO₂, a low-k film or any III–V compound but AlN. For Si–Si and Si–H bonds, ωB97M-V's barriers are 4 kJ/mol (5%) off on average against five etch rates of silicon, in baths with no oxidant. In our oxidations by peroxides, ωB97M-V is on average 14 kJ/mol (about 12% of the barrier) above CCSD(T) at 100 highest saddles whose O–O is over 1.7 Å, by up to 49, but on average level with it at 292 shorter ones. So a barrier with a long O–O is probably too high, and its choice between two mechanisms with unlike O–O lengths is unreliable. The products' complex is the lowest oxidised form that was found, which may lie further steps beyond the last saddle. In our own tests, three new searches in place of the one, with an earlier and less thorough way of following them up, moved 102 barriers by 4 kJ/mol (6%) on average, 13 of them by over 10, and by at most 26. Converging and vibrating the structures again in a triple-zeta basis on every atom moved 21 smaller cases' barriers by 1.2 kJ/mol (1.4%) on average, and by at most 4. The forces leave out the grid's response. Adding it, on a finer grid, moved 34 structures' free energies by 0.3 kJ/mol on average (0.4% of a typical barrier), and by at most 3.", "separate_reactants": {"about": "The zero of every level is the cluster alone at 1 mol/L, and the etchant together with its waters at 1 mol/L, each in the continuum. That leaves out the coming together of Cl⁻, H₃O⁺ and H₂O₂ from a dilute bath, whose free energy is +42 kJ/mol by ωB97M-V at 1 mol/L, from three waters round each.", "cluster": {"centre": "Si2", "centre's_charge": -0.0, "centre's_neighbours": [{"atoms": "Si2–H8", "group": "H, which leaves", "length_ang": 1.491, "bond_order": 0.96, "charge": -0.09}, {"atoms": "Si2–Si1", "group": "SiH₃", "length_ang": 2.346, "bond_order": 1.0, "charge": 0.41, "angle_from_the_leaving_atom": 109}, {"atoms": "Si2–Si3", "group": "SiH₃", "length_ang": 2.346, "bond_order": 1.0, "charge": 0.41, "angle_from_the_leaving_atom": 109}, {"atoms": "Si2–Si4", "group": "SiH₃", "length_ang": 2.346, "bond_order": 1.0, "charge": 0.41, "angle_from_the_leaving_atom": 109}], "highest_filled_eV": -9.767, "lowest_empty_eV": 1.078}, "etchant_with_its_waters": {"molecules": "H₂O₂ + Cl⁻ + H₃O⁺ + 2 H₂O", "highest_filled_eV": -9.955}}, "mechanism": "oxidation in one step", "lowest_path_found": [{"point": "the reactants' complex", "molecules": "Si₄H₁₀ + H₂O₂ + Cl⁻ + H₃O⁺ + 2 H₂O", "free_energy_at_25_C_kJ_per_mol": {"ωB97M-V": 28.8, "PBE0-D3(BJ)": 30.3, "r²SCAN-D4": 31.2, "LC-ωPBE-D3(BJ)": 28.4, "ωB97M-V in C-PCM": 34.8}, "energy_without_thermal_terms_by_ωB97M-V_kJ_per_mol": -23.6, "centre": "Si2", "centre's_charge": 0.0, "centre's_neighbours": [{"atoms": "Si2–H5", "group": "H, which leaves", "length_ang": 1.488, "bond_order": 0.96, "charge": -0.1}, {"atoms": "Si2–Si1", "group": "SiH₃", "length_ang": 2.347, "bond_order": 0.99, "charge": 0.41, "angle_from_the_leaving_atom": 108}, {"atoms": "Si2–Si3", "group": "SiH₃", "length_ang": 2.351, "bond_order": 0.99, "charge": 0.41, "angle_from_the_leaving_atom": 110}, {"atoms": "Si2–Si4", "group": "SiH₃", "length_ang": 2.344, "bond_order": 1.0, "charge": 0.41, "angle_from_the_leaving_atom": 110}]}, {"point": "saddle 1", "what": "Between the two ends of its descents, Si2–O6 forms, H5–O7 forms, Si2–H5 breaks, O6–O7 breaks and H25 moves from O9 to O7.", "unstable_mode_per_cm": "780i", "that_mode_mostly_changes": ["Si2–H5", "O6–O7", "Si2–O6"], "free_energy_at_25_C_kJ_per_mol": {"ωB97M-V": 139.1, "PBE0-D3(BJ)": 117.2, "r²SCAN-D4": 85.1, "LC-ωPBE-D3(BJ)": 159.7, "ωB97M-V in C-PCM": 138.7}, "energy_without_thermal_terms_by_ωB97M-V_kJ_per_mol": 94.6, "centre": "Si2", "centre's_charge": 0.05, "centre's_neighbours": [{"atoms": "Si2–H5", "group": "H, which leaves", "length_ang": 1.574, "bond_order": 0.68, "charge": -0.01}, {"atoms": "Si2–Si1", "group": "SiH₃", "length_ang": 2.351, "bond_order": 0.99, "charge": 0.43, "angle_from_the_leaving_atom": 107}, {"atoms": "Si2–Si3", "group": "SiH₃", "length_ang": 2.351, "bond_order": 0.98, "charge": 0.43, "angle_from_the_leaving_atom": 101}, {"atoms": "Si2–Si4", "group": "SiH₃", "length_ang": 2.351, "bond_order": 0.99, "charge": 0.43, "angle_from_the_leaving_atom": 107}, {"atoms": "Si2–O6", "group": "OH(O)", "length_ang": 2.941, "bond_order": 0.11, "charge": -0.38, "hydrogen_bonds_accepted": 0, "angle_from_the_leaving_atom": 11}], "other_changing_bonds": [{"atoms": "O6–O7", "length_ang": 1.72, "bond_order": 0.67}, {"atoms": "O7–H25", "length_ang": 1.045, "bond_order": 0.62}, {"atoms": "O9–H25", "length_ang": 1.485, "bond_order": 0.22}]}, {"point": "the products' complex", "molecules": "Si₄H₁₀O + H₃O⁺ + Cl⁻ + 3 H₂O", "free_energy_at_25_C_kJ_per_mol": {"ωB97M-V": -390.6, "PBE0-D3(BJ)": -390.5, "r²SCAN-D4": -389.4, "LC-ωPBE-D3(BJ)": -393.7, "ωB97M-V in C-PCM": -389.2}, "energy_without_thermal_terms_by_ωB97M-V_kJ_per_mol": -448.2, "centre": "Si2", "centre's_charge": 0.49, "centre's_neighbours": [{"atoms": "Si2–H5", "group": "H(O), which leaves", "length_ang": 2.955, "bond_order": 0, "charge": 0.39}, {"atoms": "Si2–Si1", "group": "SiH₃", "length_ang": 2.355, "bond_order": 0.95, "charge": 0.36}, {"atoms": "Si2–Si3", "group": "SiH₃", "length_ang": 2.353, "bond_order": 0.97, "charge": 0.37}, {"atoms": "Si2–Si4", "group": "SiH₃", "length_ang": 2.35, "bond_order": 0.97, "charge": 0.38}, {"atoms": "Si2–O6", "group": "OH", "length_ang": 1.683, "bond_order": 0.73, "charge": -0.88, "hydrogen_bonds_accepted": 0}], "imaginary_modes_counted_as_real_per_cm": ["23i"]}], "barrier": {"at_25_C_kJ_per_mol": {"ωB97M-V": 139.1, "PBE0-D3(BJ)": 117.2, "r²SCAN-D4": 85.1, "LC-ωPBE-D3(BJ)": 159.7, "ωB97M-V in C-PCM": 138.7}, "range_over_the_methods_kJ_per_mol": 74.6, "that_range_as_percent_of_ωB97M-V's_barrier": 54, "by_ωB97M-V_it_runs": "from the separate reactants to saddle 1", "its_parts_by_ωB97M-V_kJ_per_mol": {"energy_in_a_vacuum": 58.5, "the_continuum": 36.1, "zero_point_energy": -6.4, "thermal_enthalpy": 3.0, "minus_T_times_entropy": 47.9}, "the_same_rise_by_the_structures'_B3LYP-D4_kJ_per_mol": 114.4}, "rates": [{"celsius": 25, "barrier_by_ωB97M-V_kJ_per_mol": 139.1, "log10_of_the_rate_per_second_with_1_mol_per_L_of_etchant_with_its_parts_together": {"ωB97M-V": -11.6, "PBE0-D3(BJ)": -7.7, "r²SCAN-D4": -2.1, "LC-ωPBE-D3(BJ)": -15.2, "ωB97M-V in C-PCM": -11.5}}, {"celsius": 80, "barrier_by_ωB97M-V_kJ_per_mol": 148.5, "log10_of_the_rate_per_second_with_1_mol_per_L_of_etchant_with_its_parts_together": {"ωB97M-V": -9.1, "PBE0-D3(BJ)": -5.9, "r²SCAN-D4": -1.1, "LC-ωPBE-D3(BJ)": -12.1, "ωB97M-V in C-PCM": -9.0}}], "net_reaction": {"about": "That bond's reaction with the neutral reagent, between separate molecules in the continuum with no explicit water, each at 1 mol/L but for water, which is pure. The path's own products may differ from these, as by taking up water. Against eight measured equilibria, ωB97M-V's net reactions are 28 kJ/mol (109%) too favourable for the four in which HF replaces a borate's OH, and 6 (47%) off on average for the rest.", "smiles": "OO + [SiH3][SiH]([SiH3])[SiH3] >> O + O[Si]([SiH3])([SiH3])[SiH3]", "free_energy_at_25_C_kJ_per_mol": {"ωB97M-V": -391.8, "PBE0-D3(BJ)": -385.7, "r²SCAN-D4": -387.7, "LC-ωPBE-D3(BJ)": -392.3, "CCSD(T)": -401.8, "ωB97M-V in C-PCM": -389.2}, "energy_without_thermal_terms_by_ωB97M-V_kJ_per_mol": -408.0}, "other_saddles_or_held_points": {"about": "These are the structures' own B3LYP-D4 energies, with no thermal terms, above the reactants' complex. None is on the paths above.", "list": [{"between": ["the reactants' complex", "the products' complex"], "is_a_saddle": true, "energy_kJ_per_mol": 117.6, "changing_bonds_ang": ["Si–H 1.54", "Si–O 1.93", "H–O 1.81", "O–O 1.64", "O–H 1.03", "O–H 1.38", "O–H 1.08", "O–H 1.54"]}]}, "starts_in_the_search": 10604, "series": ["Si–H, with H or SiH₃ on the centre, in which what changes is the number of SiH₃ groups on the centre", "Si–H, with OH or SiH₃ on the centre, in which what changes is the number of SiH₃ groups on the centre", "Si–H, with F or SiH₃ on the centre, in which what changes is the number of SiH₃ groups on the centre", "Si–H, with SiH₃ or GeH₃ on the centre, in which what changes is the number of GeH₃ groups on the centre", "M–H with three M′H₃ groups, in which what changes is the elements M and M′", "Si–H, with SiH₃ or OSiH₃ on the centre, in which what changes is the number of OSiH₃ groups on the centre", "Si(SiH₃)₃–H with each etchant"], "structures_ang": {"the separate cluster": ["Si -0.854 -2.035 -0.219", "Si -0.554 0.232 0.304", "Si -0.176 1.452 -1.663", "Si 1.281 0.477 1.745", "H 0.366 -2.557 -0.890", "H -1.093 -2.835 1.012", "H -2.010 -2.222 -1.136", "H -1.780 0.748 0.977", "H 1.048 0.942 -2.337", "H 0.017 2.896 -1.365", "H -1.322 1.314 -2.602", "H 1.491 1.907 2.096", "H 1.077 -0.292 3.001", "H 2.510 -0.028 1.078"], "the reactants' complex": ["Si -0.438 -2.778 2.876", "Si -0.463 -0.759 1.680", "Si -2.695 -0.065 1.424", "Si 0.780 0.830 2.873", "H 0.161 -1.004 0.351", "O 2.148 1.308 -0.403", "O 2.521 0.072 -1.027", "Cl -0.796 2.067 -0.966", "O 1.230 -0.190 -3.323", "O -1.097 -0.693 -2.411", "O 0.613 2.247 -3.769", "H -1.227 -3.826 2.173", "H -1.037 -2.575 4.222", "H 0.949 -3.288 3.057", "H -3.208 -0.392 0.069", "H -2.860 1.388 1.675", "H -3.539 -0.790 2.415", "H 0.645 2.193 2.299", "H 0.282 0.868 4.275", "H 2.221 0.463 2.908", "H 1.186 1.433 -0.640", "H 2.250 -0.609 -0.381", "H 1.358 2.870 -3.745", "H -1.154 0.131 -1.866", "H 1.780 -0.134 -2.482", "H -1.115 -1.422 -1.769", "H 0.299 -0.511 -3.002", "H 1.068 0.792 -3.601", "H 0.137 2.375 -2.912"], "saddle 1": ["Si -0.144 2.771 0.768", "Si 0.495 1.592 -1.164", "Si -0.319 2.580 -3.136", "Si 2.778 1.047 -1.299", "H -0.298 0.233 -1.152", "O -0.600 -1.105 -0.746", "O -1.080 -2.717 -0.387", "Cl 1.300 -0.523 1.617", "O -2.729 -2.284 1.482", "O 1.097 -3.537 0.741", "O -1.484 -0.506 3.073", "H -0.622 4.121 0.364", "H -1.256 2.069 1.455", "H 1.002 2.932 1.694", "H -0.014 1.723 -4.311", "H 0.341 3.900 -3.317", "H -1.789 2.783 -3.050", "H 2.948 -0.417 -1.467", "H 3.360 1.726 -2.489", "H 3.505 1.511 -0.093", "H -0.022 -0.971 0.070", "H -0.228 -3.122 0.015", "H -0.584 -0.466 2.670", "H -2.307 -1.635 2.112", "H -1.752 -2.562 0.398", "H 1.792 -3.779 0.108", "H 1.375 -2.666 1.108", "H -1.853 0.380 2.929", "H -2.913 -3.080 2.005"], "the products' complex": ["Si -1.855 -1.585 -1.104", "Si -0.380 0.142 -1.728", "Si -1.593 2.152 -1.894", "Si 0.571 -0.378 -3.813", "H 1.442 -1.183 0.184", "O 0.882 0.247 -0.620", "O 0.974 -1.103 3.040", "Cl 0.400 2.534 1.343", "O -1.221 0.179 2.628", "O 1.711 -1.950 0.752", "O 2.408 1.023 3.218", "H -2.513 -1.280 0.196", "H -2.914 -1.741 -2.137", "H -1.134 -2.879 -0.963", "H -2.453 2.393 -0.708", "H -2.476 2.029 -3.088", "H -0.695 3.318 -2.095", "H -0.509 -0.589 -4.813", "H 1.382 -1.623 -3.723", "H 1.453 0.721 -4.288", "H 0.799 0.971 0.058", "H 0.052 -0.682 2.887", "H 1.842 1.618 2.666", "H -1.812 -0.227 1.973", "H -0.842 0.975 2.181", "H 1.195 -2.705 0.428", "H 1.261 -1.512 2.135", "H 2.431 1.432 4.098", "H 1.594 -0.298 3.189"]}, "run_times": ["search by a learned potential (OrbMol-v2) plus a model of solvation, 2 runs (29 atoms): 312 to 932 s each on 32 vCPUs (AMD EPYC).", "convergence of saddles, with the descents to their ends, by B3LYP-D4 in C-PCM water, in PySCF, 2 runs (29 atoms): 883 to 1,013 s each on 8 vCPUs (Intel Xeon).", "relaxation of the lowest candidates by B3LYP-D4 in C-PCM water, in PySCF, 2 runs (29 atoms): 537 to 627 s each on 8 vCPUs (Intel Xeon).", "vibrations by B3LYP-D4 in C-PCM water, in PySCF, 3 runs (29 atoms): 730 to 1,234 s each on 32 vCPUs (AMD EPYC, Intel Xeon).", "def2-TZVPD single points in PySCF, in four functionals in SMD water, and in ωB97M-V also in C-PCM and a vacuum, 10 runs (3 to 29 atoms): 18 to 1,624 s each on 4 vCPUs (AMD EPYC, Intel Xeon).", "search by a learned potential (OrbMol-v2) plus a model of solvation, 5 runs (14 to 15 atoms): 21 to 351 s each on 16 vCPUs (AMD EPYC, Intel Xeon).", "relaxation of the lowest candidates by B3LYP-D4 in C-PCM water, in PySCF, 6 runs (3 to 15 atoms): 17 to 277 s each on 4 vCPUs (AMD EPYC, Intel Xeon).", "vibrations by B3LYP-D4 in C-PCM water, in PySCF, 2 runs (14 to 15 atoms): 98 to 125 s each on 16 vCPUs (AMD EPYC).", "vibrations by B3LYP-D4 in C-PCM water, in PySCF, 4 runs (3 to 15 atoms): 7 to 371 s each on 4 vCPUs (AMD EPYC, Intel Xeon).", "search by a learned potential (OrbMol-v2) plus a model of solvation, 2 runs (3 to 4 atoms): 10 to 60 s each on 4 vCPUs (AMD EPYC)."]}